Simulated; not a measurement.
{"formula": "Ag2SbTe2Se", "space_group": "Cmc2_1", "property": "Bader charges", "method": {"name": "r²SCAN+rVV10, with Bader's analysis of the density", "program": "our DFT code", "known_error": "In our tests on over 100 crystals, our DFT code's and VASP's mean charges of an element differed by 0.01 e in the median, and by about 0.3 e at most, in perchlorates, where our DFT code's match a calculation with all the electrons."}, "notes": ["A Bader charge is not an oxidation state: in a salt it's usually smaller, and in an alloy it also counts how the atoms share the space.", "Our own script averages the atoms' charges, and gives any maximum of the density on a bond between two like atoms of a non-metal or metalloid to those atoms.", "Electrons between the atoms, as in an electride, count as an atom's unless the density has a maximum there.", "The values leave out spin–orbit coupling."], "caution": "The crystal's structure or ground state is in some doubt; see the notes after the results.", "structure": {"cell": {"a": 12.175, "b": 7.247, "c": 7.968}, "sites": [["Ag", "8b", 0.163, 0.2448, 0], ["Sb", "4a", 0, 0.2433, 0.5215], ["Te", "8b", 0.1691, 0.0964, 0.3161], ["Se", "4a", 0, 0.4376, 0.8851]], "relaxed_in": "r²SCAN+rVV10", "starting_structure": "a calculated one from the Alexandria database"}, "values": {"mean_charges_e": {"Ag": 0.2, "Sb": 0.71, "Te": -0.26, "Se": -0.58}, "mean_basin_volumes_Å3": {"Ag": 23.5, "Sb": 28.5, "Te": 35.1, "Se": 30.1}}, "ground_state": {"method": "r²SCAN+rVV10", "program": "our DFT code", "energy_above_hull_meV_per_atom": 115, "magnetic_order": "none"}, "notes_on_the_results": {"notes": ["The remaining notes are on the crystal's structure and ground state.", "The crystal's relaxation moved far from the starting structure."]}, "run_times": {"this_property": ["Our DFT code, r²SCAN+rVV10 single point with Bader charges (12 atoms, 240 k-points): 26 s on 16 vCPUs (AMD EPYC)."]}}